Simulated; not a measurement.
{"formula": "RbK2AgBr4", "space_group": "Cmcm", "property": "orbital make-up of the electronic states", "method": {"name": "r²SCAN+rVV10, with Löwdin's projections of the states", "program": "our DFT code", "known_error": "In our tests on 61 crystals, our DFT code and VASP agreed within 0.05 eV on a centre and 1 point on a share nine times in ten, but another choice of orbitals often changes a share by 10 to 60% of itself, and typically moves a centre by 0.1 eV, or by 0.3 for an early metal's d and 0.7 for a metal's p."}, "notes": ["Our DFT code projects the states on free atoms' orbitals, made orthogonal by Löwdin's method, and our own script averages over energy, so counts and shares are approximate.", "A shell's centre is the mean energy of the middle 80% of its filled states, over all its element's atoms, and its marks are the means around their 10% and 90% points. Its count includes its share of the bonds, so a formally empty shell has one too.", "Energies are from the valence-band top, and states are counted down to −12 eV, or −17 for Rb 4p, K 3p and Br 4p. A shell may have gaps between its marks, so its centre is a mean and needn't be a level. Weight in a distant band can pull a mark far out, and the centre too.", "The shares of the highest filled and the lowest empty state are means over any states that are degenerate with them. Those within 0.3 eV can differ, since a flatter band nearby can outweigh that state.", "These states are calculated without spin–orbit coupling, which would split Br 4p and Rb 4p.", "The remaining notes are on the crystal's structure and ground state.", "r²SCAN+rVV10 puts Cu's and Ag's filled d levels too high, so such a compound's gap is typically 1 to 2 eV too narrow, and can close."], "caution": "Some of these results are doubtful; see the notes after them.", "values": {"filled_shells": {"Rb 4p": {"electrons_per_atom": 6.0, "centre_eV": -9.61, "lower_mark_eV": -9.7, "upper_mark_eV": -9.6}, "K 3p": {"electrons_per_atom": 6.0, "centre_eV": -11.91, "lower_mark_eV": -12.1, "upper_mark_eV": -11.7}, "Ag 4d": {"electrons_per_atom": 9.9, "centre_eV": -1.96, "lower_mark_eV": -3.0, "upper_mark_eV": -0.4}, "Br 4p": {"electrons_per_atom": 5.7, "centre_eV": -1.28, "lower_mark_eV": -2.9, "upper_mark_eV": -0.4}}, "shares_within_0.3_eV_of_the_valence_band_top_percent": {"Br 4p": 65, "Ag 4d": 33, "the rest": 2}, "shares_within_0.3_eV_of_the_conduction_band_bottom_percent": {"Br 4p": 10, "the rest": 90}, "shares_of_the_highest_filled_state_percent": {"Br 4p": 70, "Ag 4d": 29, "the rest": 1}, "shares_of_the_lowest_empty_state_percent": {"Br 4p": 7, "the rest": 93}}, "structure": {"cell": {"a": 4.565, "b": 15.24, "c": 15.799}, "sites": [["Rb", "4c", 0, 0.1168, 0.25], ["K", "8f", 0, 0.3682, 0.0554], ["Ag", "4c", 0, 0.8486, 0.25], ["Br", "4a", 0, 0, 0], ["Br", "4c", 0, 0.445, 0.25], ["Br", "8f", 0, 0.2696, 0.6236]], "relaxed_in": "r²SCAN+rVV10", "starting_structure": "a calculated one from the Alexandria database"}, "ground_state": {"method": "r²SCAN+rVV10", "program": "our DFT code", "energy_above_hull_meV_per_atom": 25, "magnetic_order": "none"}, "notes_on_the_results": {"notes": ["The highest energy at which Rb 4p holds most of the states is −9.52 eV, and the next band begins 6.15 eV above that. The highest energy at which K 3p holds most of the states is −11.67 eV, and the next band begins 2.00 eV above that.", "The rest of the states lies in shells that aren't named, such as most elements' outer s, or in no orbital, as between the atoms. At the conduction-band bottom it is so large that the named shells are a poor description. Most metals' empty p shells aren't projected on, so their neighbours' counts and shares take in part of that weight."]}, "run_times": {"this_property": ["Our DFT code, r²SCAN+rVV10 single point with density of states (16 atoms, 108 k-points, 676-point k-mesh for the density of states): 1.9 min on 16 vCPUs (Intel Xeon)."]}}